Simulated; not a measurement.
{"formula": "ThSiO4", "space_group": "P2_1/c", "property": "Seebeck coefficient against doping and temperature", "of": {"carriers": "electrons"}, "method": {"name": "Boltzmann equation at a constant relaxation time, on HSE06's bands with spin–orbit coupling", "program": "The DFT code and BoltzTraP2 26.3.1", "known_error": "In our only tests with gaps over 1 eV in r²SCAN, on three oxides and TiCoSb, whose gaps reach 2.2 eV, it fell short of all 14 measured coefficients, typically by a third. Our tests had bands that were fitted to HSE06's levels at fewer k-points."}, "notes": ["Each mass is that of one parabolic band with as many electrons and the same conductivity or Seebeck coefficient.", "The values without an axis are for grains of all orientations side by side. In so low a symmetry the axes are the conductivity's principal ones, which are found anew at each doping and temperature.", "While one sign of carrier conducts, the coefficient depends on how the relaxation time changes with energy, and not on its length. The second set of values has scattering in proportion to the density of states, which in doped crystals missed measurements by more, nearly always falling short, and sometimes had the wrong sign.", "Doping only moves the Fermi level in the static crystal's bands, which is crude at 10²¹ per cm³. Phonon drag and polarons are left out, and whether the crystal can be so doped or so heated isn't calculated.", "The remaining notes are on the crystal's structure and ground state.", "A real form can lie above another if it is made at high pressure or temperature. DFT can also misrank two forms, as r²SCAN puts rutile above anatase, and hcp Co above bcc.", "The gap in r²SCAN is typically 20 to 30% too narrow, by our tests."], "caution": "Some of these results are doubtful; see the notes after them.", "values": {"net_doping_per_cm3": [1e+18, 1e+19, 1e+20, 1e+21], "seebeck_coefficient_microvolt_per_K": {"300 K": [-757, -558, -360, -166], "600 K": [-820, -622, -424, -226], "900 K": [-853, -655, -456, -258]}, "seebeck_coefficient_with_scattering_by_density_of_states_microvolt_per_K": {"300 K": [-709, -511, -314, -132], "600 K": [-797, -599, -401, -206], "900 K": [-836, -637, -439, -241]}, "seebeck_coefficient_by_axis_microvolt_per_K": {"best conducting": {"300 K": [-755, -556, -358, -164], "600 K": [-822, -624, -425, -229], "900 K": [-857, -658, -460, -262]}, "second": {"300 K": [-758, -559, -362, -169], "600 K": [-818, -620, -421, -223], "900 K": [-848, -650, -451, -252]}, "third": {"300 K": [-761, -563, -364, -167], "600 K": [-821, -623, -424, -226], "900 K": [-855, -656, -458, -259]}}, "conductivity_over_relaxation_time_1e18_per_ohm_m_s": {"300 K": [0.0027, 0.027, 0.26, 2.3], "600 K": [0.0016, 0.016, 0.16, 1.5], "900 K": [0.0011, 0.011, 0.11, 1.1]}, "conductivity_over_relaxation_time_by_axis_1e18_per_ohm_m_s": {"best conducting": {"300 K": [0.0038, 0.038, 0.37, 3.2], "600 K": [0.0022, 0.022, 0.22, 2.1], "900 K": [0.0016, 0.016, 0.16, 1.5]}, "second": {"300 K": [0.0029, 0.029, 0.28, 2.4], "600 K": [0.0017, 0.017, 0.17, 1.6], "900 K": [0.0012, 0.012, 0.12, 1.1]}, "third": {"300 K": [0.0014, 0.014, 0.14, 1.2], "600 K": [0.00085, 0.0085, 0.084, 0.78], "900 K": [0.00061, 0.006, 0.06, 0.57]}}, "fermi_level_above_the_conduction_band_bottom_eV": {"300 K": [-0.17, -0.11, -0.05, 0.01], "600 K": [-0.4, -0.29, -0.17, -0.04], "900 K": [-0.65, -0.47, -0.29, -0.11]}, "conductivity_mass_in_electron_masses": {"300 K": [10, 10, 11, 12], "600 K": [18, 18, 18, 19], "900 K": [25, 25, 25, 26]}, "seebeck_mass_in_electron_masses": {"300 K": [7.7, 7.7, 7.6, 7.1], "600 K": [6.3, 6.3, 6.3, 6.0], "900 K": [5.4, 5.4, 5.4, 5.2]}, "highest_power_factor_over_relaxation_time_1e10_W_per_m_K2_s": {"300 K": 6.4, "600 K": 7.5, "900 K": 7.1}, "doping_at_that_power_factor_per_cm3": {"300 K": 7e+20, "600 K": 1e+21, "900 K": 1e+21}, "seebeck_coefficient_at_that_power_factor_microvolt_per_K": {"300 K": -192, "600 K": -226, "900 K": -258}, "gap_of_these_bands_eV": 6.93}, "structure": {"cell": {"a": 6.511, "b": 6.983, "c": 8.101, "beta": 125.88}, "sites": [["Th", "4e", 0.1853, 0.1541, 0.2834], ["Si", "4e", 0.3097, 0.6622, 0.1978], ["O", "4e", 0.1076, 0.6611, 0.6118], ["O", "4e", 0.1767, 0.002, 0.7485], ["O", "4e", 0.3455, 0.6052, 0.0212], ["O", "4e", 0.3991, 0.2138, 0.12]], "relaxed_in": "r²SCAN", "starting_structure": "a measured one from the Crystallography Open Database"}, "ground_state": {"method": "r²SCAN", "program": "dft", "energy_above_hull_meV_per_atom": 13, "magnetic_order": "none"}, "notes_on_the_results": {"notes": ["The electrons are so heavy that they may hop rather than move in bands, which the calculation assumes.", "HSE06's levels were calculated at every k-point. A rough fit to them, from r²SCAN's bands, served only to choose the first of those k-points.", "The bands have a gap of 6.93 eV, against a gap of 5.35 eV in r²SCAN with spin–orbit coupling. HSE06 places f bands only roughly, so these results would be unreliable if the narrow f bands of Th lay near a band edge, which this calculation doesn't tell.", "Within 0.3 eV of their bottom, the conduction bands have minima at Γ (one valley), at the zone-boundary point k = (0.5, 0, −0.5) (one valley, 0.07 eV higher), at a point near k = (0.22, 0.5, −0.42) (2 valleys, 0.10 eV higher), at Γ (one valley, 0.14 eV higher) and further off at other points. Here k is in the reciprocal axes of the conventional cell. Valleys with a barrier of under 15 meV between them count as one. Where two bands cross, the interpolation can make the crossing look like a valley.", "The sums count the calculated bands' states within 1.2 eV of the band edges, with BoltzTraP2's limit on the Fermi function's argument (fd._FD_XMAX) set to 60. For the second set, our script finds the mean squared velocity at each energy in bins of 0.005 meV, on up to eight randomly shifted k-meshes.", "BoltzTraP2 interpolated the bands from 104 k-points that symmetry leaves distinct, and misses further points near the edges by about 2 meV. As a check, the sums were repeated with those further points in the interpolation, with other random shifts. That changes the given tables of Seebeck coefficients and conductivities by 2% or less, with a coefficient's size taken as at least 86 μV/K and at most 500.", "The highest power factor is sought among the dopings of 10¹⁷ to 10²¹ per cm³ that give the coefficient the carriers' own sign, and leave the Fermi level within 0.5 eV of the gap. At 600 and 900 K it is still rising at one of those limits.", "The remaining notes are on the crystal's structure and ground state.", "The crystal lies 13 meV per atom above another structure of this formula, a measured one (COD 9007624) in space group I4_1/amd."]}, "run_times": {"this_property": ["r²SCAN+SOC single point with band energies, 5 runs (24 atoms, 36 k-points): from 31 s (bands at 6 k-points) to 45 s (bands at 46 k-points) on 16 vCPUs (Intel Xeon), summing to 3.0 min.", "Gaussian-process model of a hybrid's correction to the bands, 4 runs: 1 to 3 s each on 4 vCPUs (AMD EPYC), summing to 8 s.", "HSE06+SOC single point with band energies, 3 runs (24 atoms, 12 k-points, light settings): from 2.4 min to 5.5 min (both of those: bands at 12 k-points) on 16 vCPUs (Intel Xeon), summing to 13 min.", "HSE06+SOC single point with band energies, 2 runs (24 atoms, 12 k-points, bands at 72 k-points, light settings): 21 to 36 min each on 16 vCPUs (Intel Xeon).", "BoltzTraP2, band interpolation and Boltzmann transport, 2 runs (24 atoms, 37 bands): 64 s (144 irreducible k-points) and 71 s (104 irreducible k-points) on 4 vCPUs (AMD EPYC).", "BoltzTraP2, band interpolation and search for valleys (24 atoms, 37 bands, 104 irreducible k-points): 4 s on 4 vCPUs (AMD EPYC).", "Together these used 20 vCPU-hours."]}}